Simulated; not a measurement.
{"formula": "Ba3Sn2", "space_group": "P4_32_12", "property": "Bader charges", "method": {"name": "r²SCAN, with Bader's analysis of the density", "program": "our DFT code", "known_error": "In our tests on over 100 crystals, our DFT code's and VASP's mean charges of an element differed by 0.01 e in the median, and by about 0.3 e at most, in perchlorates, where our DFT code's match a calculation with all the electrons."}, "notes": ["A Bader charge is not an oxidation state: in a salt it's usually smaller, and in an alloy it also counts how the atoms share the space.", "Our own script averages the atoms' charges, and gives any maximum of the density on a bond between two like atoms of a non-metal or metalloid to those atoms.", "The values leave out spin–orbit coupling."], "values": {"mean_charges_e": {"Ba": 1.11, "Sn": -1.66}, "mean_basin_volumes_Å3": {"Ba": 32.8, "Sn": 51.3}}, "structure": {"cell": {"a": 6.68, "c": 18.02}, "sites": [["Ba", "4a", 0.1766, 0.1766, 0], ["Ba", "8b", 0.0835, 0.341, 0.3861], ["Sn", "8b", 0.0852, 0.1723, 0.7974]], "relaxed_in": "r²SCAN", "starting_structure": "a calculated one from the Materials Project"}, "ground_state": {"method": "r²SCAN", "program": "our DFT code", "energy_above_hull_meV_per_atom": 0, "magnetic_order": "none"}, "notes_on_the_results": {"notes": ["The remaining notes are on the crystal's structure and ground state.", "At its size, the gap in r²SCAN is typically 20 to 40% too narrow, by our tests, and can be under half the real one."]}, "run_times": {"this_property": ["Our DFT code, r²SCAN single point with Bader charges (20 atoms, 50 k-points): 58 s on 4 vCPUs (AMD EPYC)."]}}